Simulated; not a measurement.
{"formula": "RbYTe2O8", "space_group": "C2/c", "property": "relaxed structure and formation energy", "method": {"name": "r²SCAN", "program": "our DFT code", "known_error": "On oxides and halides in our tests, it missed measured formation enthalpies by 0.07 eV per atom and volumes by 1% on average. Its competing phases and elements may have used any of our builds. Put on one zero, their energies agreed within 0.13 meV per atom in nine of ten, but about one magnetic run in fifty ended in another state."}, "notes": ["A learned potential took the relaxation's first steps, and DFT finished it. No distortion of lower symmetry was looked for, except any that an order of spins or orbitals brings, so the crystal may be unstable against one.", "The values with spin–orbit coupling rest on a further run, with no atom moved. All the others leave it out. In our tests on six compounds, our DFT code and VASP differed by 0.01 eV per atom on average in the coupling's effect on the formation energy.", "The hull is built from a list of measured and predicted phases of these elements, in the same method. Most of those were relaxed by a learned potential and then loosely by DFT, which in a few left the potential's cell as it was.", "In our tests the cohesive energies of 22 transition metals missed by 0.4 eV per atom on average, and a compound carries its elements' errors in proportion.", "A label such as O1 counts that element's sites, in the structure's order.", "The formation energy is relative to bcc Rb, hcp Y (ferromagnetic in r²SCAN, unlike the real metal; the moments lower that metal by about 40 meV per Y atom), trigonal Te and O₂ molecules.", "Our list of phases has no other structure of this formula, so none was compared.", "The gap in r²SCAN is typically 20 to 30% too narrow, by our tests."], "structure": {"cell": {"a": 10.618, "b": 10.719, "c": 7.262, "beta": 129.34}, "sites": [["Rb", "4e", 0, 0.1996, 0.25], ["Y", "4e", 0, 0.786, 0.25], ["Te", "8f", 0.1919, 0.489, 0.6985], ["O", "8f", 0.0219, 0.3912, 0.9681], ["O", "8f", 0.1268, 0.083, 0.6856], ["O", "8f", 0.1829, 0.4295, 0.4331], ["O", "8f", 0.2225, 0.1612, 0.1379]], "relaxed_in": "r²SCAN", "before_relaxation": {"source": "a guess, made by putting other elements into another crystal's structure, and relaxing or resizing it with learned potentials", "space_group": "C2/c", "cell": {"a": 10.637, "b": 10.714, "c": 7.276, "beta": 129.39}, "sites": [["Rb", "4e", 0, 0.1997, 0.25], ["Y", "4e", 0, 0.7849, 0.25], ["Te", "8f", 0.1927, 0.4886, 0.6999], ["O", "8f", 0.0223, 0.3912, 0.9677], ["O", "8f", 0.1253, 0.0828, 0.685], ["O", "8f", 0.1826, 0.4281, 0.433], ["O", "8f", 0.2237, 0.1627, 0.1368]]}}, "values": {"formation_energy_eV_per_atom": -1.858, "energy_above_hull_meV_per_atom": 0, "cohesive_energy_eV_per_atom": 4.54, "band_gap_eV": 2.78, "gap_is_direct": false, "least_direct_gap_eV": 2.79, "density_g_per_cm3": 5.79, "volume_Å3_per_atom": 13.32, "magnetic_order": "none", "formation_energy_with_spin_orbit_eV_per_atom": -1.846, "band_gap_with_spin_orbit_eV": 2.79, "least_direct_gap_with_spin_orbit_eV": 2.8, "dimensions_of_bonding": 3, "is_polar": false, "nearest_neighbours_Å": {"Te–O": 1.84, "Y–O": 2.19, "Rb–O": 2.83}, "neighbours": {"Rb": "12 O (10 at 2.83 to 3.01 and 2 at 3.46 Å) [2 more O at 3.75 Å]", "Y": "8 O (6 at 2.19 to 2.39 and 2 at 2.85 Å)", "Te": "6 O at 1.84 to 2.06 Å [TeO₆ octahedron, uneven bonds, angles 76 to 104°]", "O1": "2 Te at 1.97 and 2.06 Å (104° apart), 1 Y at 2.39 Å and 1 Rb at 3.01 Å", "O2": "1 Te at 1.84 Å, 1 Y at 2.19 Å and 2 Rb at 2.83 and 3.46 Å", "O3": "2 Te at 1.97 Å (135° apart) and 2 Rb at 2.89 and 2.95 Å", "O4": "1 Te at 1.86 Å, 2 Y at 2.32 and 2.85 Å and 1 Rb at 2.98 Å"}, "shortest_distances_of_other_pairs_Å": {"Rb–Y": 3.63, "Rb–Te": 3.66}, "lowest_mixture_of_other_formulas": [{"formula": "RbTe2O6", "space_group": "C2/m", "share_of_atoms": 0.375, "formation_energy_eV_per_atom": -1.272, "structure_is_by_analogy": true}, {"formula": "Y2TeO6", "space_group": "P2_12_12_1", "share_of_atoms": 0.375, "formation_energy_eV_per_atom": -2.789, "structure_is_from": "the Materials Project"}, {"formula": "Rb2Te2O7", "space_group": "Pbam", "share_of_atoms": 0.229, "formation_energy_eV_per_atom": -1.35, "structure_is_by_analogy": true}, {"formula": "O2", "space_group": "C2/m", "share_of_atoms": 0.021, "formation_energy_eV_per_atom": -0.028, "structure_is_from": "the Materials Project"}], "energy_above_that_mixture_meV_per_atom": -25}, "notes_on_the_results": {"notes": ["Through its 8 O, Y shares edges with 2 Y and 2 Te, and corners with 6 Te. Through its 6 O, Te shares edges with 1 Y and 1 Te, and corners with 3 Y and 2 Te (Te–O–Te 135°). That count leaves out Rb.", "The relaxed crystal is itself among the listed phases, one built by analogy with a form of RbYW₂O₈.", "No moments survive from a start with parallel spins.", "The band gap is indirect, from a point near k = (0.42, 0, −0.17) to Γ. At their nearest, the two edges' k-points lie 0.25 Å⁻¹ apart. The least direct gap lies at Γ. Here k is in the reciprocal axes of the conventional cell."]}, "run_times": {"relaxation_and_ground_state": ["The learned potential PET-MAD, first guess at the structure, which DFT may not use (24 atoms): 16 s on 4 vCPUs (AMD EPYC).", "Our DFT code, r²SCAN single point, 2 runs (24 atoms): 11 s (3×3×3 k-mesh) and 28 s (32 k-points, spin-polarised) on 4 vCPUs (Intel Xeon).", "Our DFT code, r²SCAN single point (24 atoms, 5×5×5 k-mesh): 13 s on 16 vCPUs (Intel Xeon).", "Our DFT code, r²SCAN relaxation (24 atoms, 32 k-points, 6 steps): 8 s on 16 vCPUs (Intel Xeon).", "Our DFT code, r²SCAN single point with band energies (24 atoms, 32 k-points, bands at 74 k-points): 15 s on 16 vCPUs (Intel Xeon).", "Our DFT code, r²SCAN single point with band energies (24 atoms, 32 k-points, bands at 16 k-points): 20 s on 4 vCPUs (Intel Xeon).", "Our DFT code, r²SCAN+SOC single point with band energies (24 atoms, 3×3×3 k-mesh, bands at 13 k-points): 25 s on 16 vCPUs (Intel Xeon).", "Together these used 21 vCPU-minutes."]}}